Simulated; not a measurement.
{"material": "amorphous SiO₂/largely crystalline HfO₂ with an oxide layer of 50% Bi and 50% La", "family": "dipole layers between amorphous silica and largely crystalline hafnia", "design": {"dopant": "La", "codopant": "Bi", "share": 50}, "added_cations_1e14_per_cm2": {"Bi": 3.63, "La": 3.63}, "method": "Learned potentials made this structure. NEP89 quenched the two films, and PET-MAD relaxed them, and then, with every mass set to 25 u, melted the middle of the stack at 5000 K, held it at 3200 K for 4.5 ps, cooled it to 1400 K in 9 ps and then to 100 K, and relaxed it. r²SCAN at 500 eV (PAW, Γ point, dipole correction) then relaxed it for up to 12 steps, towards 0.12 eV/Å. Atoms tagged 0 stayed where the potentials put them, and those tagged 2 moved as one body. The undoped stacks' and crystalline oxides' values were calculated beforehand in the DFT code, with the same PAW files. A threshold shift is the vacuum step of a blank, which is the same stack with a layer of HfO₂, less this stack's.", "check_against_measurements": "This method missed its check: for six elements, differences between mean shifts were 0.32 V off, where 0.25 was allowed and predicting no change gives 0.44. That supports a large change's direction, and not its size. The other quantities are unchecked. No measured shift was compared for Bi.", "limits": "There is no silicon channel, gate metal or fixed charge, and the layer was put at the interface by hand. The potentials have no explicit long-range electrostatics. PET-MAD's energies favour large dipoles more than r²SCAN's do, so it probably exaggerates differences between layers. The slab's free faces can set its gap. The melt's height is fixed by an assumed volume for each oxide, which the added thickness mostly repeats.", "note": "This is one small glass. Its step scatters from glass to glass by 0.6 to 1.2 V, depending on the layer, so only the mean of many is a prediction. A state's shares are as the DFT code divides it among the atoms, and another division would give other shares.", "zero_of_the_shifts": "The blank only adds HfO₂ to HfO₂, which should shift nothing, yet its vacuum step lies 0.26 ± 0.05 V from that of the stack with no layer, for an unknown cause. So the zero of these shifts is unsure by about that much, and those from the blank were mostly more negative than the measured ones.", "threshold_shift_of_all_cells_V": {"mean": -0.727, "standard_error": 0.077, "cells": 128, "mean_from_the_stack_with_no_layer": -0.463}, "r2SCAN": {"vacuum_step_hafnia_less_silica_eV": -0.339, "slab_gap_eV": 3.057, "highest_filled_state_shares": {"Si": 0.01, "O": 0.78, "Hf": 0.02, "La": 0.02, "Bi": 0.17}, "lowest_empty_state_shares": {"Si": 0.02, "O": 0.45, "Hf": 0.02, "La": 0.02, "Bi": 0.5}, "threshold_shift_V": -1.034, "largest_force_left_eV_per_angstrom": 0.077, "dopants": {"Bi": {"effective_coordination_number": 3.83, "oxygen_bond_angstrom": 2.215, "share_of_its_oxygens_on_Si": 0.4, "share_of_its_oxygens_on_Hf": 0.47}, "La": {"effective_coordination_number": 5.59, "oxygen_bond_angstrom": 2.43, "share_of_its_oxygens_on_Si": 0.54, "share_of_its_oxygens_on_Hf": 0.42}}, "Si_O_Si_bridges": 41, "oxygens_on_one_Si": 14, "O_O_bonds": 0}, "structure_from_the_learned_potentials": {"cell_angstrom": [10.5, 10.5, 30.0], "elements": "Si Si Si O Si O Si O O O O Si Si Si Si O O Si O Si Si O O Si O Si O O Si O O Si O Si O Si Si O Si Si Si O O O O O O O O Si O O O O Si O O O O O O O O O O O O O O O O O O Hf Hf O O O O O O O O O Hf O O O O O O O O Hf O O O Hf O Hf O O Hf O Hf Hf Hf O O O Hf O O Hf Hf O O Hf O O Hf Hf O O O Hf Hf O O Hf Hf O Hf O O O O Hf Hf O O Hf O O O La O La O O O Bi O Bi Bi La O O O O O La Bi O", "tags": "10111100011101110101110110100110100001000111000001010100100100000101011121111211211122212221211122121122112222222211222211212111121121211212122111111111111111111111", "positions_angstrom": [[4.674, 6.134, 10.684], [4.583, 10.281, 6.365], [4.483, 6.516, 13.867], [9.892, 10.289, 12.488], [0.279, 9.158, 11.8], [8.312, 3.749, 10.333], [7.96, 3.932, 8.75], [3.571, 0.845, 5.607], [2.392, 4.998, 7.869], [2.406, 1.223, 12.73], [5.733, 7.006, 9.847], [9.28, 6.551, 12.395], [2.43, 1.911, 6.124], [3.036, 0.073, 11.719], [5.066, 3.08, 10.628], [3.102, 0.668, 10.159], [4.439, 0.126, 7.968], [3.233, 2.594, 13.072], [9.932, 1.533, 7.623], [7.993, 2.296, 11.015], [9.126, 0.872, 13.407], [10.404, 5.13, 17.173], [4.771, 2.489, 9.146], [2.903, 4.303, 17.749], [5.33, 4.665, 10.578], [3.667, 1.329, 8.769], [3.161, 6.233, 10.014], [2.744, 3.464, 5.696], [8.448, 7.494, 6.922], [5.514, 7.647, 14.396], [1.868, 9.405, 11.772], [3.612, 7.319, 6.652], [4.52, 2.251, 14.008], [7.721, 10.218, 6.183], [0.664, 5.128, 6.003], [2.115, 6.365, 8.7], [6.062, 6.389, 8.39], [7.836, 0.271, 14.22], [2.249, 4.91, 6.244], [8.604, 1.15, 8.477], [9.87, 1.815, 6.019], [3.784, 3.048, 11.592], [10.313, 8.909, 10.268], [8.994, 6.68, 10.75], [9.361, 3.34, 5.682], [0.924, 1.578, 5.554], [7.606, 2.42, 8.292], [9.434, 7.773, 8.2], [8.337, 8.736, 5.881], [9.929, 7.454, 9.677], [4.711, 6.505, 7.53], [4.386, 10.07, 12.375], [7.852, 10.403, 7.796], [0.026, 7.728, 12.579], [9.651, 4.77, 6.426], [9.295, 4.494, 7.998], [0.746, 6.484, 9.533], [6.132, 10.405, 5.838], [3.072, 6.178, 5.596], [8.628, 2.125, 12.475], [4.128, 8.732, 6.066], [7.008, 7.414, 7.616], [8.808, 6.131, 6.091], [6.715, 4.896, 8.38], [2.352, 7.602, 7.662], [10.139, 5.267, 12.845], [8.712, 0.802, 5.44], [4.433, 6.571, 12.187], [2.51, 1.845, 7.751], [8.672, 1.095, 10.102], [7.952, 6.848, 13.199], [2.152, 3.706, 13.511], [8.597, 1.73, 24.487], [3.323, 6.882, 20.396], [8.26, 10.484, 20.339], [2.846, 3.765, 16.288], [7.159, 8.6, 20.207], [8.567, 3.481, 22.532], [7.419, 6.345, 18.482], [4.942, 5.024, 14.238], [0.912, 8.716, 24.56], [4.063, 8.727, 20.954], [6.332, 1.795, 16.126], [2.01, 5.195, 20.715], [4.722, 5.219, 23.016], [8.601, 8.723, 24.496], [8.564, 10.47, 22.54], [1.682, 10.322, 19.278], [5.841, 3.472, 22.72], [3.351, 1.723, 24.499], [8.57, 6.981, 22.531], [6.288, 8.824, 16.626], [0.597, 6.975, 22.731], [3.056, 3.483, 20.507], [4.438, 1.789, 20.769], [9.793, 5.265, 20.767], [3.353, 8.714, 24.487], [7.311, 6.972, 24.113], [1.925, 1.838, 20.619], [9.977, 5.227, 23.018], [0.801, 1.49, 17.045], [3.477, 10.366, 15.984], [7.306, 3.476, 24.113], [3.318, 6.952, 22.539], [8.429, 6.954, 20.364], [3.277, 0.079, 20.431], [9.977, 8.722, 23.03], [3.312, 10.476, 22.542], [3.312, 3.463, 22.533], [3.351, 5.21, 24.493], [9.978, 1.724, 23.025], [0.91, 1.725, 24.555], [0.908, 5.224, 24.551], [7.309, 10.474, 24.121], [5.908, 8.815, 18.538], [9.777, 7.078, 18.857], [0.589, 3.474, 22.734], [2.062, 10.47, 24.13], [6.162, 8.72, 24.544], [0.59, 10.472, 22.747], [8.347, 3.376, 20.454], [5.894, 5.286, 19.304], [6.156, 5.223, 24.542], [9.582, 3.297, 18.85], [8.598, 5.231, 24.483], [0.694, 5.622, 19.139], [8.496, 4.622, 17.384], [7.057, 3.717, 18.63], [7.196, 1.749, 20.462], [2.061, 6.966, 24.123], [0.302, 8.886, 18.919], [4.498, 10.217, 18.849], [4.72, 1.724, 23.022], [9.657, 8.781, 20.845], [6.158, 1.729, 24.546], [9.726, 1.722, 20.892], [9.649, 0.129, 18.868], [4.729, 8.718, 23.02], [0.513, 1.708, 19.122], [5.836, 10.473, 22.736], [0.6, 8.857, 16.995], [2.061, 3.47, 24.121], [5.843, 6.968, 22.722], [4.536, 5.159, 20.89], [8.746, 3.102, 16.125], [0.69, 3.427, 15.492], [6.365, 2.284, 11.206], [5.662, 1.735, 18.487], [7.213, 5.271, 15.893], [4.265, 3.878, 18.648], [7.138, 0.002, 18.55], [8.4, 0.996, 16.32], [1.764, 3.524, 18.732], [1.433, 10.298, 15.736], [6.336, 3.489, 14.537], [5.164, 10.278, 14.613], [1.59, 7.538, 19.74], [4.861, 7.035, 19.008], [2.922, 6.771, 14.16], [2.563, 5.824, 18.145], [7.216, 5.212, 20.787], [1.83, 5.819, 12.471], [7.432, 7.336, 15.285], [10.102, 1.432, 14.55]]}, "structure_after_r2SCAN": {"cell_angstrom": [10.5, 10.5, 30.0], "elements": "Si Si Si O Si O Si O O O O Si Si Si Si O O Si O Si Si O O Si O Si O O Si O O Si O Si O Si Si O Si Si Si O O O O O O O O Si O O O O Si O O O O O O O O O O O O O O O O O O Hf Hf O O O O O O O O O Hf O O O O O O O O Hf O O O Hf O Hf O O Hf O Hf Hf Hf O O O Hf O O Hf Hf O O Hf O O Hf Hf O O O Hf Hf O O Hf Hf O Hf O O O O Hf Hf O O Hf O O O La O La O O O Bi O Bi Bi La O O O O O La Bi O", "tags": "10111100011101110101110110100110100001000111000001010100100100000101011121111211211122212221211122121122112222222211222211212111121121211212122111111111111111111111", "positions_angstrom": [[4.67, 6.154, 10.687], [4.583, 10.281, 6.365], [4.408, 6.618, 13.861], [9.867, 10.358, 12.53], [0.226, 9.23, 11.802], [8.305, 3.756, 10.328], [7.96, 3.932, 8.75], [3.571, 0.845, 5.607], [2.392, 4.998, 7.869], [2.358, 1.276, 12.694], [5.726, 7.02, 9.838], [9.236, 6.626, 12.416], [2.43, 1.911, 6.124], [2.988, 0.114, 11.702], [5.04, 3.103, 10.623], [3.066, 0.69, 10.138], [4.439, 0.126, 7.968], [3.166, 2.664, 13.013], [9.932, 1.533, 7.623], [7.962, 2.305, 11.005], [9.059, 0.937, 13.431], [10.23, 5.473, 17.049], [4.771, 2.489, 9.146], [2.722, 4.702, 17.623], [5.331, 4.686, 10.586], [3.667, 1.329, 8.769], [3.165, 6.239, 9.995], [2.744, 3.464, 5.696], [8.448, 7.494, 6.922], [5.415, 7.779, 14.371], [1.812, 9.461, 11.738], [3.612, 7.319, 6.652], [4.463, 2.369, 13.937], [7.721, 10.218, 6.183], [0.664, 5.128, 6.003], [2.115, 6.365, 8.7], [6.062, 6.389, 8.39], [7.766, 0.325, 14.211], [2.249, 4.91, 6.244], [8.604, 1.15, 8.477], [9.87, 1.815, 6.019], [3.718, 3.087, 11.524], [10.244, 8.96, 10.271], [8.996, 6.681, 10.752], [9.361, 3.34, 5.682], [0.924, 1.578, 5.554], [7.606, 2.42, 8.292], [9.434, 7.773, 8.2], [8.337, 8.736, 5.881], [9.915, 7.486, 9.692], [4.711, 6.505, 7.53], [4.338, 10.108, 12.34], [7.852, 10.403, 7.796], [-0.025, 7.796, 12.563], [9.651, 4.77, 6.426], [9.295, 4.494, 7.998], [0.751, 6.534, 9.536], [6.132, 10.405, 5.838], [3.072, 6.178, 5.596], [8.586, 2.167, 12.462], [4.128, 8.732, 6.066], [7.008, 7.414, 7.616], [8.808, 6.131, 6.091], [6.715, 4.896, 8.38], [2.352, 7.602, 7.662], [10.081, 5.356, 12.939], [8.712, 0.802, 5.44], [4.411, 6.612, 12.175], [2.51, 1.845, 7.751], [8.652, 1.102, 10.099], [7.894, 6.983, 13.17], [2.072, 3.776, 13.419], [8.401, 2.163, 24.388], [3.158, 7.312, 20.297], [8.096, 10.9, 20.243], [2.627, 4.139, 16.173], [7.002, 9.009, 20.067], [8.37, 3.914, 22.433], [7.291, 6.689, 18.344], [4.828, 5.131, 14.281], [0.716, 9.149, 24.461], [3.888, 9.151, 20.859], [6.228, 2.056, 16.043], [1.836, 5.626, 20.603], [4.525, 5.651, 22.917], [8.404, 9.155, 24.397], [8.368, 10.902, 22.441], [1.51, 10.72, 19.237], [5.645, 3.904, 22.621], [3.155, 2.156, 24.4], [8.373, 7.413, 22.432], [6.22, 9.143, 16.529], [0.4, 7.408, 22.632], [2.887, 3.92, 20.4], [4.264, 2.23, 20.659], [9.613, 5.697, 20.665], [3.156, 9.146, 24.388], [7.114, 7.404, 24.014], [1.761, 2.268, 20.532], [9.78, 5.659, 22.919], [0.756, 1.852, 16.994], [3.434, 10.567, 15.998], [7.109, 3.909, 24.014], [3.121, 7.385, 22.44], [8.267, 7.351, 20.249], [3.118, 0.509, 20.347], [9.781, 9.154, 22.93], [3.115, 10.908, 22.443], [3.116, 3.896, 22.434], [3.154, 5.642, 24.394], [9.781, 2.157, 22.926], [0.714, 2.157, 24.456], [0.711, 5.657, 24.452], [7.112, 10.906, 24.022], [5.746, 9.233, 18.424], [9.62, 7.491, 18.748], [0.393, 3.907, 22.635], [1.865, 10.902, 24.031], [5.965, 9.152, 24.445], [0.394, 10.904, 22.648], [8.162, 3.782, 20.373], [5.731, 5.702, 19.187], [5.96, 5.655, 24.443], [9.439, 3.713, 18.802], [8.401, 5.663, 24.384], [0.532, 6.035, 19.013], [8.357, 4.9, 17.301], [6.885, 4.094, 18.578], [7.02, 2.142, 20.371], [1.864, 7.399, 24.024], [0.134, 9.295, 18.836], [4.351, 10.641, 18.776], [4.524, 2.156, 22.923], [9.483, 9.204, 20.742], [5.962, 2.162, 24.446], [9.545, 2.132, 20.805], [9.481, 0.56, 18.77], [4.532, 9.15, 22.921], [0.372, 2.12, 19.038], [5.64, 10.906, 22.637], [0.376, 9.285, 16.906], [1.865, 3.903, 24.022], [5.646, 7.401, 22.623], [4.361, 5.579, 20.777], [8.628, 3.307, 16.133], [0.498, 3.714, 15.367], [6.337, 2.303, 11.196], [5.478, 2.156, 18.4], [7.104, 5.47, 15.777], [4.101, 4.311, 18.508], [6.987, 0.425, 18.415], [8.259, 1.171, 16.342], [1.605, 3.936, 18.636], [1.388, 10.646, 15.695], [6.286, 3.654, 14.466], [5.094, 10.439, 14.576], [1.445, 7.947, 19.592], [4.717, 7.466, 18.917], [2.839, 6.874, 14.095], [2.385, 6.227, 18.003], [7.028, 5.65, 20.69], [1.787, 5.897, 12.421], [7.346, 7.54, 15.235], [9.99, 1.588, 14.558]]}, "run_times": ["melt and quench of 2 cells with the learned potential PET-MAD, 64 runs (164 atoms): 2,328 to 7,603 s each on 4 vCPUs (AMD EPYC, Intel Xeon).", "r²SCAN relaxation, 128 runs (164 atoms): 131 to 1,027 s each on 16 vCPUs (AMD EPYC, Intel Xeon).", "HSE06 single point, 4 runs (164 atoms): 417 to 1,067 s each on 16 vCPUs (AMD EPYC, Intel Xeon)."]}